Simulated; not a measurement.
{"film": "amorphous Y₂Si₂O₇", "guest": "Pt", "charge": "0", "method": "Plane-wave PAW DFT in our DFT code, at Γ, in fixed periodic cells with one added atom of the guest. Many starts were proposed by a learned potential, and r²SCAN found every structure here, with a cutoff of 330 eV, coarse grids and a held total spin. Energies are single points at those structures, with a free spin and the program's search for lower electronic states, in r²SCAN, r²SCAN+rVV10 and PBEsol at 570 eV, and in HSE06 and DD-PBE0 at 510 eV. (The cutoffs are smooth, and the program's warnings quote their upper ends, 10% higher.) Another method may prefer another site, spin or path than r²SCAN's. DD-PBE0 is PBE0 with 1/ε∞ of exact exchange, here 0.32. A full shell with a wide gap was tested for a magnetic state only in r²SCAN. There is no spin–orbit coupling, and no thermal or zero-point term. A cell's highest filled and lowest empty Kohn–Sham levels are given where they lie at the guest, shifted for its images, which can put them outside the gap.", "cells": "The film is modelled by 5 periodic cells, with no surface, which were chosen from 8 for a low energy and a wide gap. They were quenched from the melt, with springs to keep hot anions from pairing: 5 by the learned potential NEP89, under 1 GPa, at a median of about 9 K/ps. The learned potential PET-MAD-S 1.6 then annealed each briefly and kept whichever of 210 or more local disturbances lowered it, and r²SCAN+rVV10 relaxed it to zero stress. This record uses 2 of them.", "check_against_measurements": "This film and charge haven't been checked. In the method's main check, which it missed, singly charged ions' barriers in SiO₂ and As₂Se₃ were about a quarter too low. Six looser comparisons were from 56% too low to 31% too high, and four disputed or doubtful measurements were missed by factors of 2 to 9.", "known_errors": "Cells' barriers scatter by a median 21% of their mean. A missed chain leaves a barrier too high, and a missed site too low. Searched twice as hard from another seed, 11 barriers under 2.8 eV moved by a mean of 7% (37% at worst). Higher ones are usually too high: 11 moved by a mean of 12% (39% at worst), mostly downwards. The RPA, at r²SCAN's structures, differed from 113 full shells' barriers by a mean of 4%, and VASP's r²SCAN from 14 barriers by 1%. In cells four times as large, 9 barriers at charge +1 moved by a mean of 1.4%, and 3 other saddles weren't found again. Real films have rarer and deeper traps, and other defects, than a few small cells do.", "film_alone": {"atoms_in_a_cell": {"O": 70, "Si": 20, "Y": 20}, "density_g_per_cm3": 4.04, "r²SCAN_permittivity_at_Γ_as_a_median_of_three_cells": {"static": 10.99, "optical": 3.09}, "gap_at_Γ_eV": {"r²SCAN": 4.9, "r²SCAN+rVV10": 4.79, "PBEsol": 4.26, "HSE06": 6.02, "DD-PBE0": 7.46}}, "definitions": "A cell's barrier is the highest top on the lowest chain of hops found that takes the guest from its lowest site to a site at least 10 Å away, and counts from the lowest site. The search, in r²SCAN, pulled the guest from the low sites in many directions, ran elastic bands between some of them, converged the saddles that mattered, and relaxed to both sides of each. The other methods were run only at the first site and r²SCAN's one or two highest tops, so they can miss their own highest. It's that atom's own barrier, with no field and no other defect. The charge is the whole cell's, and the barrier has no correction for its images. The film's strain energy is that of its atoms as they stand, with the guest taken away, over the untouched film. Its lasting change compares the last site with the first, each emptied and relaxed. Two of the film's atoms count as bonded up to 0.33 Å over their covalent radii's sum, unless both are Si, Ge, B or P and they share two or more N, O or C neighbours. A bond is listed as broken or made only if their distance also changes by over 0.5 Å, and a metal's contacts with metals, Si or Ge aren't listed.", "this_charge's_mean_energy_over_the_stablest_at_mid-gap_eV": {"r²SCAN": 0.0, "HSE06": 0.61}, "mean_barrier_eV": {"r²SCAN": 2.43, "r²SCAN+rVV10": 2.44, "PBEsol": 2.23, "HSE06": 2.33, "DD-PBE0": 2.33}, "methods_spread_percent_of_r²SCAN's": 9, "methods_agree_on_the_cells'_order": true, "rates": {"about": "log₁₀ of the rate a second of such a move, from each method's mean barrier, with an assumed prefactor of 10¹³ a second, no field, and the film and the charge unchanged. An error of 0.2 eV is 1.5 powers of ten at 400 °C.", "100 °C": {"r²SCAN": -19.8, "r²SCAN+rVV10": -20.0, "PBEsol": -17.1, "HSE06": -18.5, "DD-PBE0": -18.5, "r²SCAN's_slowest_and_fastest_cells": [-24.2, -15.3]}, "400 °C": {"r²SCAN": -5.2, "r²SCAN+rVV10": -5.3, "PBEsol": -3.7, "HSE06": -4.4, "DD-PBE0": -4.4, "r²SCAN's_slowest_and_fastest_cells": [-7.6, -2.7]}}, "by_cell": {"cell 1": {"search": "5 paths that a learned potential proposed, 302 pulls (4 of them drawing together atoms of the film that had lost a bond) and 16 bands met 164 sites and 42 converged saddles, in 10,226 force calls, of which the last 4,243 gained little or nothing.", "barrier_eV": {"r²SCAN": 2.76, "r²SCAN+rVV10": 2.76, "PBEsol": 2.53, "HSE06": 2.69, "DD-PBE0": 2.71}, "r²SCAN": {"lowest_site": {"film's_bonds_changed": {"broken": {"Si–O": 1}}, "neighbours_Å": "O 2.00, O 2.01, Si 2.27", "guest's_Bader_charge_e": -0.34, "cell's_moment_μB": 0, "highest_filled_level": {"over_the_film's_valence_edge_eV": 0.87, "share_on_the_guest": 0.49}, "lowest_empty_level": {"over_the_film's_valence_edge_eV": 4.39, "share_on_the_guest": 0.32}, "film's_strain_energy_eV": 3.75, "atoms_within_3.6_Å_of_the_guest_xyz": "O -1.53 1.03 0.77; O 1.39 -0.97 -1.08; Si 0.99 1.52 1.37; Y -1.14 2.41 -0.94; O 0.12 -1.55 2.56; Y -1.56 -0.14 2.60; Si 0.87 -2.45 -1.57; O -0.82 -2.42 -1.77; O 0.53 2.98 0.75; O 2.57 1.40 1.28; O 0.50 1.31 2.90; O 2.31 1.41 -1.84; O -1.95 1.09 -2.59; Y 3.43 0.10 -0.36"}, "highest_top": {"distance_from_the_lowest_site_Å": 6.9, "film's_bonds_changed_since_then": {"broken": {"Y–O": 2}, "made": {"Si–O": 1, "Y–O": 3}}, "neighbours_Å": "O 2.00, Si 2.39, O 2.40, O 2.57, Y 2.88, Y 2.89", "guest's_Bader_charge_e": -0.21, "cell's_moment_μB": 0, "highest_filled_level": {"over_the_film's_valence_edge_eV": 1.56, "share_on_the_guest": 0.63}, "lowest_empty_level": {"over_the_film's_valence_edge_eV": 4.39, "share_on_the_guest": 0.33}, "film's_strain_energy_eV": 2.15, "atoms_within_3.6_Å_of_the_guest_xyz": "O 1.53 0.62 -1.14; Si -1.41 0.50 -1.86; O 0.96 -1.40 1.70; O -2.47 0.29 -0.63; O -1.19 -1.07 -2.17; O -1.31 0.31 2.38; Y 2.58 -1.28 0.02; Y 1.03 0.66 2.61; O -0.57 1.97 -2.11; Si 1.12 2.04 -1.85; O -1.36 -2.67 0.58; Si -0.09 -2.60 1.64; O 3.13 0.43 1.59"}, "hops": [{"top_eV": 2.39, "top_is": "the highest point of a pull or a band, as no saddle converged", "neighbours_at_the_top_Å": "O 2.07, O 2.20, Y 2.60", "next_site_eV": 0.92, "neighbours_there_Å": "O 2.04, O 2.09, Y 2.82", "guest_moves_Å": 2.7, "film's_largest_move_Å": 1.8, "lesser_sites_passed": 3}, {"top_eV": 2.49, "neighbours_at_the_top_Å": "O 2.08, O 2.26, O 2.55, Y 2.65, Y 2.79", "next_site_eV": 1.24, "neighbours_there_Å": "O 1.98, O 2.02, Y 2.69, Y 3.12", "guest_moves_Å": 2.2, "film's_largest_move_Å": 1.3, "lesser_sites_passed": 2}, {"top_eV": 2.07, "neighbours_at_the_top_Å": "O 1.99, O 2.22, O 2.46, Y 2.77, Y 2.79", "next_site_eV": 0.99, "neighbours_there_Å": "O 2.04, O 2.06, Y 2.74, Y 3.17", "guest_moves_Å": 1.6, "film's_largest_move_Å": 1.0}, {"top_eV": 2.37, "neighbours_at_the_top_Å": "O 2.02, O 2.42, O 2.44, Y 2.83", "next_site_eV": 1.39, "neighbours_there_Å": "O 2.02, O 2.04, Y 2.71", "guest_moves_Å": 2.2, "film's_largest_move_Å": 1.3, "lesser_sites_passed": 1}, {"top_eV": 2.52, "neighbours_at_the_top_Å": "O 2.13, O 2.25, O 2.27, Y 2.72, Y 2.87", "next_site_eV": 1.72, "neighbours_there_Å": "O 2.04, O 2.05, Si 2.26, Y 2.97, Y 3.41", "guest_moves_Å": 1.1, "film's_largest_move_Å": 1.2, "lesser_sites_passed": 1}, {"top_eV": 2.76, "top_is": "a site with next to no barrier beside it", "neighbours_at_the_top_Å": "O 2.00, Si 2.39, O 2.40, O 2.57, Y 2.88, Y 2.89", "next_site_eV": 0.43, "neighbours_there_Å": "O 2.02, O 2.05, O 2.60, Y 2.71", "guest_moves_Å": 4.4, "film's_largest_move_Å": 0.8, "lesser_sites_passed": 5}], "film's_bonds_changed_at_the_end": {"made": {"Si–O": 1}}, "lasting_change_in_the_film_eV": 0.0}}, "cell 2": {"search": "4 paths that a learned potential proposed, 382 pulls and 11 bands met 149 sites and 51 converged saddles, in 11,076 force calls, of which the last 3,668 gained little or nothing.", "barrier_eV": {"r²SCAN": 2.09, "r²SCAN+rVV10": 2.11, "PBEsol": 1.94, "HSE06": 1.97, "DD-PBE0": 1.96}, "r²SCAN": {"lowest_site": {"film's_bonds_changed": {"broken": {"Y–O": 7}, "made": {"Y–O": 8}}, "neighbours_Å": "O 2.02, O 2.05, Y 2.77, Y 3.25", "guest's_Bader_charge_e": -0.16, "cell's_moment_μB": 0, "highest_filled_level": {"over_the_film's_valence_edge_eV": 0.74, "share_on_the_guest": 0.69}, "film's_strain_energy_eV": 1.29, "atoms_within_3.6_Å_of_the_guest_xyz": "O -1.36 1.41 0.49; O 1.23 -1.49 -0.66; O -1.38 -2.28 -0.56; Y 1.08 0.56 2.49; Si -2.76 0.53 0.26; Y -0.30 -1.55 -2.46; Y 2.84 0.45 -0.86; O 1.76 2.55 0.33; O -2.85 0.11 -1.27; O 1.04 0.20 -2.99; O 2.85 -0.41 1.35; Y -1.50 -2.27 1.76; O -2.87 -0.50 1.49; Si 1.40 -2.98 0.11; Y -0.89 3.33 -0.47; O -0.11 -1.12 3.29; O -0.77 2.35 -2.46; O 0.52 -3.25 1.41"}, "highest_top": {"distance_from_the_lowest_site_Å": 2.7, "film's_bonds_changed_since_then": {"broken": {"Y–O": 11}, "made": {"Y–O": 11, "Si–O": 1}}, "neighbours_Å": "O 2.04, O 2.41, O 2.46, Y 2.58, O 2.62, Y 2.74", "guest's_Bader_charge_e": -0.09, "cell's_moment_μB": 0, "highest_filled_level": {"over_the_film's_valence_edge_eV": 1.36, "share_on_the_guest": 0.72}, "lowest_empty_level": {"over_the_film's_valence_edge_eV": 4.04, "share_on_the_guest": 0.39}, "film's_strain_energy_eV": 1.61, "atoms_within_3.6_Å_of_the_guest_xyz": "O -1.01 -1.15 1.34; O 0.74 2.29 0.08; O -1.65 0.35 -1.79; Y 2.34 0.54 0.95; O 2.10 0.63 -1.43; Y -2.72 -0.27 0.20; Y -0.31 -1.02 -2.88; O 1.08 -0.14 3.08; Si -0.66 -2.70 1.78; O -0.83 2.49 2.29; Si -0.04 3.30 1.11; O 3.16 -1.41 -0.57"}, "hops": [{"top_eV": 2.09, "neighbours_at_the_top_Å": "O 2.04, O 2.41, O 2.46, Y 2.58, O 2.62, Y 2.74", "next_site_eV": 1.21, "neighbours_there_Å": "O 2.00, O 2.13, Y 2.60, Y 2.86", "guest_moves_Å": 3.3, "film's_largest_move_Å": 1.5, "lesser_sites_passed": 3}, {"top_eV": 2.06, "neighbours_at_the_top_Å": "O 2.11, O 2.22, O 2.44, Y 2.79", "next_site_eV": 0.7, "neighbours_there_Å": "O 2.00, O 2.06", "guest_moves_Å": 3.1, "film's_largest_move_Å": 0.9, "lesser_sites_passed": 3}, {"top_eV": 1.38, "neighbours_at_the_top_Å": "O 2.02, O 2.38, O 2.48", "next_site_eV": 0.47, "neighbours_there_Å": "O 2.04, O 2.08, Y 3.25", "guest_moves_Å": 1.5, "film's_largest_move_Å": 1.0, "lesser_sites_passed": 1}, {"top_eV": 1.58, "neighbours_at_the_top_Å": "O 2.07, O 2.30, Si 2.32, O 2.40, Y 2.87", "next_site_eV": 0.72, "neighbours_there_Å": "O 2.02, O 2.07, Y 2.71, Y 2.81", "guest_moves_Å": 3.8, "film's_largest_move_Å": 1.4, "lesser_sites_passed": 5}, {"top_eV": 2.05, "neighbours_at_the_top_Å": "O 2.00, O 2.51, O 2.58, Y 2.68, Y 2.79, Y 3.39", "next_site_eV": 0.58, "neighbours_there_Å": "O 1.98, O 2.07, Y 2.73, Y 2.77, Y 2.87", "guest_moves_Å": 1.5, "film's_largest_move_Å": 0.8}, {"top_eV": 1.87, "neighbours_at_the_top_Å": "O 1.99, O 2.35, O 2.51, O 2.52, Y 2.64, Y 2.79", "next_site_eV": 1.73, "neighbours_there_Å": "O 1.99, O 2.12, O 2.41, Y 2.58, Y 2.86", "guest_moves_Å": 1.1, "film's_largest_move_Å": 0.4}], "film's_bonds_changed_at_the_end": {"broken": {"Y–O": 16}, "made": {"Y–O": 15, "Si–O": 1}}, "lasting_change_in_the_film_eV": 0.14}}}, "run_times": ["further relaxations at one charge, in r²SCAN at the searches' cutoff, in our DFT code, 2 runs (111 atoms): 71 to 74 s each on one H100.", "a stretch of the search for hops, in r²SCAN at the searches' cutoff, in our DFT code, 4 runs (111 atoms): 411 to 842 s each on one H100.", "searches for saddles and their ends with a learned potential, and not DFT, 4 runs (111 atoms): 159 to 597 s each on one shared H100.", "saddles from proposed paths, in r²SCAN at the searches' cutoff, in our DFT code, 2 runs (111 atoms): 70 to 90 s each on one H100.", "bands that could complete a lower chain, in r²SCAN at the searches' cutoff, in our DFT code (111 atoms): 34 s on one H100.", "single points in r²SCAN, with the search for lower states, in our DFT code, 7 runs (110 to 111 atoms): 265 to 850 s each on 8 vCPUs (AMD EPYC 9755).", "single points in r²SCAN, then r²SCAN+rVV10, then PBEsol, with the search for lower states, in our DFT code, 5 runs (111 atoms): 250 to 456 s each on 8 vCPUs (AMD EPYC 9755).", "single points in HSE06, then DD-PBE0, with the search for lower states, in our DFT code, 5 runs (111 atoms): 34 to 57 s each on one H100.", "relaxations of the film with the guest taken out, in r²SCAN at the searches' cutoff, in our DFT code, 2 runs (110 atoms): 290 to 340 s each on 4 vCPUs (AMD EPYC 9755)."]}